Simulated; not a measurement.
{"formula": "Li2SnS3", "space_group": "C2/c", "property": "Seebeck coefficient against doping and temperature", "of": {"carriers": "holes"}, "method": {"name": "Boltzmann equation at a constant relaxation time, on HSE06's bands with spin–orbit coupling, as our own script fitted them to its levels and r²SCAN's", "program": "The DFT code and BoltzTraP2 26.3.1", "known_error": "In our only tests with gaps over 1 eV in r²SCAN, on three oxides and TiCoSb, whose gaps reach 2.2 eV, it fell short of all 14 measured coefficients, typically by a third. Our checks add no k-points between the lines that a note describes, so a value can occasionally be off by several times what they show, above all where many bands cross near an edge, as in a supercell."}, "notes": ["Each mass is that of one parabolic band with as many holes and the same conductivity or Seebeck coefficient.", "The values without an axis are for grains of all orientations side by side. In so low a symmetry the axes are the conductivity's principal ones, which are found anew at each doping and temperature.", "While one sign of carrier conducts, the coefficient depends on how the relaxation time changes with energy, and not on its length. The second set of values has scattering in proportion to the density of states, which in doped crystals missed measurements by more, nearly always falling short, and sometimes had the wrong sign.", "Doping only moves the Fermi level in the static crystal's bands, which is crude at 10²¹ per cm³. Phonon drag and polarons are left out, and whether the crystal can be so doped or so heated isn't calculated.", "The remaining notes are on the crystal's structure and ground state.", "The crystal lies 8 meV per atom above another structure of this formula, one built by analogy with a form of Li₂SnSe₃, in space group Cc.", "A real form can lie above another if it is made at high pressure or temperature. DFT can also misrank two forms, as r²SCAN puts rutile above anatase, and hcp Co above bcc.", "The gap in r²SCAN is typically 20 to 30% too narrow, by our tests."], "caution": "Some of these results are doubtful; see the notes after them.", "structure": {"cell": {"a": 6.42, "b": 11.128, "c": 12.447, "beta": 99.88}, "sites": [["Li", "4c", 0.25, 0.25, 0], ["Li", "4e", 0, 0.5827, 0.25], ["Li", "8f", 0.2432, 0.0852, 0.5], ["Sn", "4e", 0, 0.2501, 0.25], ["Sn", "4e", 0, 0.9165, 0.25], ["S", "8f", 0.1119, 0.0828, 0.1306], ["S", "8f", 0.1346, 0.4079, 0.1287], ["S", "8f", 0.1351, 0.2424, 0.6305]], "relaxed_in": "r²SCAN", "starting_structure": "a measured one from the Crystallography Open Database"}, "values": {"net_doping_per_cm3": [1e+18, 1e+19, 1e+20, 1e+21], "seebeck_coefficient_microvolt_per_K": {"300 K": [673, 475, 281, 114], "600 K": [767, 568, 371, 183], "900 K": [818, 619, 422, 228]}, "seebeck_coefficient_with_scattering_by_density_of_states_microvolt_per_K": {"300 K": [604, 406, 211, 49], "600 K": [701, 503, 306, 126], "900 K": [764, 566, 368, 181]}, "seebeck_coefficient_by_axis_microvolt_per_K": {"best conducting": {"300 K": [662, 464, 270, 104], "600 K": [757, 558, 361, 174], "900 K": [809, 611, 413, 221]}, "second": {"300 K": [670, 471, 276, 105], "600 K": [758, 559, 362, 173], "900 K": [810, 611, 413, 221]}, "third": {"300 K": [720, 522, 328, 152], "600 K": [806, 608, 410, 216], "900 K": [845, 647, 448, 251]}}, "conductivity_over_relaxation_time_1e18_per_ohm_m_s": {"300 K": [0.036, 0.36, 3.5, 29], "600 K": [0.025, 0.25, 2.5, 22], "900 K": [0.02, 0.2, 2.0, 18]}, "conductivity_over_relaxation_time_by_axis_1e18_per_ohm_m_s": {"best conducting": {"300 K": [0.048, 0.48, 4.7, 36], "600 K": [0.031, 0.31, 3.1, 26], "900 K": [0.023, 0.23, 2.3, 21]}, "second": {"300 K": [0.045, 0.45, 4.4, 35], "600 K": [0.03, 0.3, 2.9, 25], "900 K": [0.022, 0.22, 2.2, 20]}, "third": {"300 K": [0.015, 0.15, 1.5, 17], "600 K": [0.015, 0.15, 1.5, 15], "900 K": [0.014, 0.14, 1.4, 14]}}, "fermi_level_below_the_valence_band_top_eV": {"300 K": [-0.14, -0.08, -0.01, 0.07], "600 K": [-0.34, -0.22, -0.1, 0.03], "900 K": [-0.57, -0.39, -0.21, -0.02]}, "conductivity_mass_in_electron_masses": {"300 K": [0.78, 0.78, 0.79, 0.96], "600 K": [1.1, 1.1, 1.1, 1.3], "900 K": [1.4, 1.4, 1.4, 1.5]}, "seebeck_mass_in_electron_masses": {"300 K": [4.0, 4.0, 4.1, 4.2], "600 K": [4.2, 4.2, 4.2, 4.1], "900 K": [4.1, 4.1, 4.1, 4.1]}, "highest_power_factor_over_relaxation_time_1e10_W_per_m_K2_s": {"300 K": 41, "600 K": 75, "900 K": 95}, "doping_at_that_power_factor_per_cm3": {"300 K": 5e+20, "600 K": 1e+21, "900 K": 1e+21}, "seebeck_coefficient_at_that_power_factor_microvolt_per_K": {"300 K": 153, "600 K": 183, "900 K": 228}, "gap_of_these_bands_eV": 2.32}, "ground_state": {"method": "r²SCAN", "program": "dft", "energy_above_hull_meV_per_atom": 8, "magnetic_order": "none"}, "notes_on_the_results": {"notes": ["The bands are r²SCAN's, corrected by a fit to HSE06's own levels at 36 k-points. Near the edges the fit misses a point that is left out of it by about 5 meV, on average.", "The bands have a gap of 2.32 eV, against a gap of 1.81 eV in r²SCAN with spin–orbit coupling.", "The sums count the calculated bands' states within 1.2 eV of the band edges, with BoltzTraP2's limit on the Fermi function's argument (fd._FD_XMAX) set to 60. For the second set, our script finds the mean squared velocity at each energy in bins of 0.005 meV, on up to eight randomly shifted k-meshes.", "BoltzTraP2 interpolated the bands from 3,226 k-points that symmetry leaves distinct, and misses further points near the edges by about 2 meV. The crystal's lattice planes lie up to 12.3 Å apart, so each k-point near a band edge was put on a line of 16 across the zone, at right angles to those planes. As a check, the sums were repeated with lines of half as many, and with a Fourier series that is smoother from one line to the next, each time with other random shifts. That changes the given tables of Seebeck coefficients and conductivities by 3% or less, with a coefficient's size taken as at least 86 μV/K and at most 500.", "The highest power factor is sought among the dopings of 10¹⁷ to 10²¹ per cm³ that give the coefficient the carriers' own sign, and leave the Fermi level within 0.5 eV of the gap. At 600 and 900 K it is still rising at one of those limits."]}, "run_times": {"this_property": ["r²SCAN+SOC single point with band energies, 9 runs (24 atoms, 24 k-points): from 12 s (bands at 6 k-points) to 81 s (bands at 101 k-points) on 16 vCPUs, summing to 6.6 min.", "Gaussian-process model of a hybrid's correction to the bands, 3 runs: 4 to 6 s each on 4 vCPUs (Intel Xeon), summing to 14 s.", "HSE06+SOC single point with band energies, 3 runs (24 atoms, 12 k-points, light settings): from 71 s (bands at 9 k-points) to 93 s (bands at 12 k-points) on 32 vCPUs (AMD EPYC), summing to 4.2 min.", "r²SCAN+SOC single point with band energies, 28 runs (24 atoms, 24 k-points): from 76 s to 6.5 min (both of those: bands at 101 k-points) on 16 vCPUs (Intel Xeon), summing to 70 min.", "BoltzTraP2, band interpolation and Boltzmann transport, 3 runs (24 atoms, 19 bands): from 33 s (1,618 irreducible k-points) to 75 s (3,226 irreducible k-points) on 4 vCPUs (AMD EPYC), summing to 3.0 min.", "Together these used 23 vCPU-hours."]}}